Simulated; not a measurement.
{"material": "amorphous SiO₂/largely crystalline HfO₂ with an oxide layer of 50% Pb and 50% Sr", "family": "dipole layers between amorphous silica and largely crystalline hafnia", "design": {"dopant": "Sr", "codopant": "Pb", "share": 50}, "added_cations_1e14_per_cm2": {"Pb": 3.63, "Sr": 3.63}, "method": "Learned potentials made this structure. NEP89 quenched the two films, and PET-MAD relaxed them, and then, with every mass set to 25 u, melted the middle of the stack at 5000 K, held it at 3200 K for 4.5 ps, cooled it to 1400 K in 9 ps and then to 100 K, and relaxed it. r²SCAN at 500 eV (PAW, Γ point, dipole correction) then relaxed it for up to 12 steps, towards 0.12 eV/Å. Atoms tagged 0 stayed where the potentials put them, and those tagged 2 moved as one body. The undoped stacks' and crystalline oxides' values were calculated beforehand in the DFT code, with the same PAW files. A threshold shift is the vacuum step of a blank, which is the same stack with a layer of HfO₂, less this stack's.", "check_against_measurements": "This method missed its check: for six elements, differences between mean shifts were 0.32 V off, where 0.25 was allowed and predicting no change gives 0.44. That supports a large change's direction, and not its size. The other quantities are unchecked. No measured shift was compared for Pb. Measured with Sr alone, in other stacks: the most negative of five caps of unknown dose (Kirsch et al., Applied Physics Letters, 2008), whose shifts were 0.25 to 0.6 V in size (Sivasubramani et al., VLSI Symposium 2007).", "limits": "There is no silicon channel, gate metal or fixed charge, and the layer was put at the interface by hand. The potentials have no explicit long-range electrostatics. PET-MAD's energies favour large dipoles more than r²SCAN's do, so it probably exaggerates differences between layers. The slab's free faces can set its gap. The melt's height is fixed by an assumed volume for each oxide, which the added thickness mostly repeats.", "note": "This is one small glass. Its step scatters from glass to glass by 0.6 to 1.2 V, depending on the layer, so only the mean of many is a prediction. A state's shares are as the DFT code divides it among the atoms, and another division would give other shares.", "zero_of_the_shifts": "The blank only adds HfO₂ to HfO₂, which should shift nothing, yet its vacuum step lies 0.26 ± 0.05 V from that of the stack with no layer, for an unknown cause. So the zero of these shifts is unsure by about that much, and those from the blank were mostly more negative than the measured ones.", "threshold_shift_of_all_cells_V": {"mean": -1.064, "standard_error": 0.081, "cells": 126, "mean_from_the_stack_with_no_layer": -0.791}, "r2SCAN": {"vacuum_step_hafnia_less_silica_eV": -0.113, "slab_gap_eV": 3.52, "highest_filled_state_shares": {"O": 0.78, "Si": 0.01, "Hf": 0.03, "Sr": 0.0, "Pb": 0.17}, "lowest_empty_state_shares": {"O": 0.4, "Si": 0.01, "Hf": 0.05, "Sr": 0.13, "Pb": 0.41}, "threshold_shift_V": -0.683, "largest_force_left_eV_per_angstrom": 0.11, "dopants": {"Pb": {"effective_coordination_number": 3.99, "oxygen_bond_angstrom": 2.377, "share_of_its_oxygens_on_Si": 0.47, "share_of_its_oxygens_on_Hf": 0.67}, "Sr": {"effective_coordination_number": 4.56, "oxygen_bond_angstrom": 2.476, "share_of_its_oxygens_on_Si": 0.61, "share_of_its_oxygens_on_Hf": 0.39}}, "Si_O_Si_bridges": 43, "oxygens_on_one_Si": 10, "O_O_bonds": 0}, "structure_from_the_learned_potentials": {"cell_angstrom": [10.5, 10.5, 29.0], "elements": "O Si O O Si O O O Si O O O Si Si O O Si O O Si Si Si O O O O O O O Si Si O O Si O Si Si O Si O O O O O O O Si O O Si O Si O Si O Si O O O Si O O O Si O O Si Si O O O O O O Hf O O Hf O Hf O Hf O O Hf O O O O O O Hf O O Hf Hf O O Hf O Hf O O O O O O Hf Hf Hf O Hf O Hf Hf O Hf O O O O Hf O O O Hf Hf O O Hf O O O Hf O O Hf O O O Hf O O O Sr O Pb O Pb O O O Pb Sr Pb O O Sr O Sr", "tags": "1110100111100111100000000110110111001101000010001111101001101001000010112221222212112121221121211111221121111122211211221122122112221211122212211111111111111111", "positions_angstrom": [[0.95, 0.52, 14.881], [9.899, 0.13, 14.564], [5.952, 6.115, 9.051], [5.727, 4.44, 7.208], [9.974, 4.559, 13.931], [9.86, 3.636, 5.808], [4.069, 10.345, 7.546], [5.66, 7.485, 12.251], [10.346, 9.769, 11.735], [6.795, 3.77, 9.514], [5.948, 9.902, 11.182], [3.89, 1.062, 5.204], [5.192, 7.603, 5.992], [5.947, 1.011, 10.918], [1.01, 4.862, 10.003], [3.246, 5.791, 9.175], [1.618, 6.234, 9.207], [2.062, 2.992, 5.557], [9.553, 6.292, 5.966], [6.739, 4.906, 8.365], [4.602, 10.347, 6.001], [10.162, 10.208, 6.434], [0.714, 2.523, 7.744], [4.682, 3.587, 5.12], [3.867, 2.398, 7.462], [9.654, 9.158, 15.2], [1.401, 10.281, 11.392], [0.279, 1.008, 5.636], [8.835, 2.182, 8.78], [8.533, 8.683, 9.296], [3.622, 2.554, 5.843], [1.547, 7.573, 10.016], [5.084, 1.743, 12.025], [6.014, 8.286, 10.924], [6.201, 0.14, 6.169], [4.479, 6.776, 8.836], [0.34, 6.851, 12.668], [0.492, 1.74, 10.2], [4.22, 1.172, 8.488], [2.999, 1.027, 9.61], [7.399, 4.626, 5.232], [4.439, 8.884, 5.294], [8.222, 4.952, 7.679], [5.248, 6.187, 5.197], [5.554, 1.266, 9.34], [1.017, 6.368, 7.673], [5.783, 4.693, 5.615], [9.318, 7.638, 8.302], [9.899, 6.252, 11.439], [10.304, 4.719, 11.096], [0.2, 8.44, 12.58], [1.922, 1.242, 10.805], [9.645, 0.187, 12.878], [8.778, 4.847, 6.132], [7.466, 7.938, 10.278], [7.301, 9.563, 6.671], [8.658, 9.953, 5.893], [0.327, 4.127, 12.56], [1.896, 6.485, 12.727], [10.303, 7.266, 7.057], [7.472, 1.646, 10.931], [10.142, 0.188, 7.988], [4.367, 7.405, 7.362], [8.018, 2.84, 9.987], [7.586, 9.566, 8.274], [0.325, 8.695, 6.403], [10.347, 1.604, 8.755], [0.586, 2.57, 6.128], [9.03, 3.839, 10.747], [6.732, 8.081, 6.269], [9.477, 9.514, 10.38], [4.684, 8.021, 9.908], [8.813, 9.485, 21.866], [5.314, 6.762, 22.065], [1.815, 8.236, 23.451], [8.84, 9.915, 17.786], [3.556, 1.84, 23.875], [0.061, 0.4, 22.345], [5.307, 4.233, 21.868], [0.061, 5.649, 22.352], [5.675, 5.539, 15.586], [5.316, 8.236, 23.455], [0.191, 5.533, 20.312], [1.88, 5.222, 17.984], [7.062, 0.398, 22.352], [3.565, 0.339, 20.217], [7.06, 1.838, 23.88], [3.629, 3.138, 19.921], [0.064, 9.531, 23.818], [1.812, 6.762, 22.063], [4.831, 5.628, 18.106], [8.897, 5.606, 19.388], [1.811, 1.512, 22.059], [2.17, 0.099, 17.85], [8.808, 2.985, 23.456], [3.061, 6.857, 18.602], [8.709, 5.982, 17.336], [3.878, 7.738, 16.921], [3.619, 1.705, 18.481], [9.975, 4.095, 18.424], [1.808, 2.984, 23.452], [7.067, 9.532, 23.828], [0.294, 7.182, 16.468], [5.076, 0.283, 18.099], [3.564, 7.092, 23.875], [3.411, 5.562, 20.21], [3.19, 2.622, 16.745], [5.184, 4.394, 19.648], [4.807, 3.748, 16.061], [0.132, 5.261, 16.901], [0.06, 1.837, 23.876], [3.562, 5.649, 22.35], [8.813, 6.762, 22.064], [1.932, 9.647, 19.664], [1.688, 4.098, 19.745], [8.811, 1.515, 22.062], [8.996, 8.105, 16.829], [6.293, 8.153, 18.603], [3.566, 9.534, 23.826], [0.065, 7.09, 23.879], [5.5, 3.044, 18.162], [8.825, 9.491, 19.733], [5.319, 9.483, 21.87], [5.312, 1.511, 22.066], [7.042, 5.271, 20.122], [8.815, 8.236, 23.452], [7.061, 5.647, 22.353], [1.458, 8.067, 18.586], [1.543, 2.286, 19.056], [3.561, 0.398, 22.349], [7.052, 4.28, 23.829], [1.818, 9.483, 21.865], [3.906, 3.608, 14.235], [5.308, 2.986, 23.454], [7.109, 0.018, 20.155], [0.06, 10.388, 20.165], [5.309, 9.542, 19.628], [8.802, 4.235, 21.871], [7.066, 7.088, 23.88], [1.808, 4.233, 21.869], [5.732, 7.075, 16.963], [0.054, 4.28, 23.825], [3.557, 4.283, 23.826], [6.092, 2.407, 15.52], [7.187, 6.422, 13.866], [0.232, 4.095, 15.275], [7.437, 2.164, 13.717], [8.415, 4.227, 13.857], [0.642, 1.773, 17.023], [10.003, 6.23, 13.945], [8.829, 1.173, 15.214], [9.068, 7.629, 19.188], [3.625, 1.472, 13.838], [7.164, 1.245, 17.318], [1.881, 8.969, 16.095], [7.252, 7.859, 15.869], [3.656, 8.34, 19.822], [2.963, 8.374, 11.668], [2.394, 2.175, 11.988], [3.098, 4.448, 12.176]]}, "structure_after_r2SCAN": {"cell_angstrom": [10.5, 10.5, 29.0], "elements": "O Si O O Si O O O Si O O O Si Si O O Si O O Si Si Si O O O O O O O Si Si O O Si O Si Si O Si O O O O O O O Si O O Si O Si O Si O Si O O O Si O O O Si O O Si Si O O O O O O Hf O O Hf O Hf O Hf O O Hf O O O O O O Hf O O Hf Hf O O Hf O Hf O O O O O O Hf Hf Hf O Hf O Hf Hf O Hf O O O O Hf O O O Hf Hf O O Hf O O O Hf O O Hf O O O Hf O O O Sr O Pb O Pb O O O Pb Sr Pb O O Sr O Sr", "tags": "1110100111100111100000000110110111001101000010001111101001101001000010112221222212112121221121211111221121111122211211221122122112221211122212211111111111111111", "positions_angstrom": [[1.168, 0.548, 14.717], [10.106, 0.171, 14.506], [5.966, 6.132, 9.03], [5.727, 4.44, 7.208], [10.039, 4.522, 13.893], [9.86, 3.636, 5.808], [4.069, 10.345, 7.546], [5.655, 7.494, 12.241], [10.39, 9.751, 11.695], [6.803, 3.777, 9.518], [5.941, 9.916, 11.161], [3.89, 1.062, 5.204], [5.192, 7.603, 5.992], [5.966, 1.023, 10.882], [1.012, 4.842, 9.948], [3.264, 5.761, 9.131], [1.642, 6.214, 9.194], [2.062, 2.992, 5.557], [9.553, 6.292, 5.966], [6.739, 4.906, 8.365], [4.602, 10.347, 6.001], [10.162, 10.208, 6.434], [0.714, 2.523, 7.744], [4.682, 3.587, 5.12], [3.867, 2.398, 7.462], [9.855, 9.204, 15.141], [1.438, 10.239, 11.322], [0.279, 1.008, 5.636], [8.842, 2.2, 8.744], [8.532, 8.682, 9.295], [3.622, 2.554, 5.843], [1.609, 7.54, 10.027], [5.117, 1.804, 11.959], [6.009, 8.299, 10.918], [6.201, 0.14, 6.169], [4.479, 6.776, 8.836], [0.352, 6.829, 12.634], [0.499, 1.73, 10.198], [4.22, 1.172, 8.488], [3.011, 1.037, 9.602], [7.399, 4.626, 5.232], [4.439, 8.884, 5.294], [8.222, 4.952, 7.679], [5.248, 6.187, 5.197], [5.577, 1.262, 9.3], [1.017, 6.368, 7.673], [5.783, 4.693, 5.615], [9.318, 7.638, 8.302], [9.915, 6.234, 11.398], [10.328, 4.704, 11.058], [0.229, 8.414, 12.524], [1.933, 1.223, 10.8], [9.742, 0.198, 12.834], [8.778, 4.847, 6.132], [7.463, 7.943, 10.278], [7.301, 9.563, 6.671], [8.658, 9.953, 5.893], [0.379, 4.112, 12.505], [1.902, 6.451, 12.716], [10.303, 7.266, 7.057], [7.505, 1.62, 10.882], [10.142, 0.188, 7.988], [4.367, 7.405, 7.362], [8.032, 2.838, 9.966], [7.586, 9.566, 8.274], [0.325, 8.695, 6.403], [10.347, 1.604, 8.755], [0.586, 2.57, 6.128], [9.044, 3.832, 10.726], [6.732, 8.081, 6.269], [9.486, 9.509, 10.361], [4.677, 8.012, 9.91], [9.081, 9.484, 21.776], [5.582, 6.761, 21.975], [2.082, 8.235, 23.361], [9.052, 9.917, 17.7], [3.823, 1.84, 23.785], [0.328, 0.399, 22.255], [5.575, 4.232, 21.778], [0.328, 5.648, 22.262], [5.853, 5.519, 15.474], [5.584, 8.234, 23.366], [0.458, 5.539, 20.215], [2.111, 5.235, 17.885], [7.329, 0.397, 22.262], [3.836, 0.338, 20.127], [7.327, 1.837, 23.79], [3.894, 3.155, 19.859], [0.332, 9.53, 23.728], [2.079, 6.761, 21.973], [5.075, 5.649, 18.012], [9.144, 5.615, 19.325], [2.078, 1.511, 21.969], [2.467, 0.113, 17.775], [9.076, 2.984, 23.366], [3.305, 6.862, 18.5], [8.916, 5.996, 17.266], [4.083, 7.732, 16.78], [3.904, 1.705, 18.445], [10.179, 4.104, 18.331], [2.076, 2.983, 23.362], [7.335, 9.531, 23.738], [0.485, 7.196, 16.363], [5.385, 0.319, 18.041], [3.831, 7.091, 23.785], [3.666, 5.578, 20.111], [3.398, 2.605, 16.693], [5.434, 4.424, 19.571], [5.013, 3.731, 16.002], [0.341, 5.283, 16.831], [0.328, 1.836, 23.786], [3.829, 5.648, 22.26], [9.08, 6.761, 21.974], [2.197, 9.65, 19.578], [1.956, 4.11, 19.671], [9.078, 1.514, 21.973], [9.18, 8.114, 16.738], [6.525, 8.146, 18.469], [3.834, 9.533, 23.736], [0.333, 7.088, 23.789], [5.73, 3.075, 18.077], [9.103, 9.5, 19.645], [5.587, 9.482, 21.78], [5.579, 1.51, 21.976], [7.288, 5.282, 20.038], [9.082, 8.235, 23.363], [7.328, 5.646, 22.263], [1.71, 8.095, 18.458], [1.804, 2.299, 18.995], [3.828, 0.397, 22.259], [7.319, 4.279, 23.74], [2.085, 9.482, 21.775], [4.032, 3.568, 14.215], [5.576, 2.985, 23.364], [7.377, 0.009, 20.072], [0.333, 10.392, 20.068], [5.587, 9.538, 19.535], [9.07, 4.234, 21.782], [7.333, 7.087, 23.79], [2.076, 4.232, 21.779], [5.94, 7.075, 16.838], [0.321, 4.279, 23.736], [3.824, 4.282, 23.736], [6.294, 2.394, 15.476], [7.303, 6.391, 13.744], [0.379, 4.117, 15.197], [7.585, 2.061, 13.687], [8.495, 4.142, 13.819], [1.032, 1.85, 16.898], [10.001, 6.199, 13.893], [9.066, 1.237, 15.168], [9.314, 7.636, 19.114], [3.721, 1.433, 13.815], [7.483, 1.344, 17.315], [2.095, 8.953, 16.061], [7.464, 7.828, 15.731], [3.914, 8.344, 19.703], [2.985, 8.35, 11.741], [2.413, 2.136, 11.989], [3.104, 4.401, 12.24]]}, "run_times": ["melt and quench of 2 cells with the learned potential PET-MAD, 64 runs (160 atoms): 3,573 to 6,079 s each on 4 vCPUs (AMD EPYC, Intel Xeon).", "r²SCAN relaxation, 128 runs (160 atoms): 104 to 586 s each on 16 vCPUs (AMD EPYC, Intel Xeon).", "HSE06 single point, 4 runs (160 atoms): 405 to 635 s each on 16 vCPUs (AMD EPYC)."]}